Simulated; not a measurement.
{"material": "Au₁₀In₃ with Pb on 2 of 6 In sites", "family": "alloyed compounds of solder joints and wire bonds", "design": {"compound": "Au10In3", "pad_additive": "none", "pad_percent": 20, "solder_additive": "Pb", "solder_percent": 40}, "formula": "Au10In2Pb", "started_from": "a measured structure of the plain compound (Zeitschrift für Metallkunde 73, 463, 1982; Crystallography Open Database 1510356)", "space_group_of_that_start": "P6_3/m", "method": "r²SCAN, at 0 K, with the cell and atoms relaxed and without spin–orbit coupling", "check_against_measurements": {"summary": "For plain compounds the change of volume passed its check against diffraction, where differences between two missed by 1.6 percentage points (root mean square, 106 crystals), or 2.1 for those of Fe and Co (19). So did an additive's effect on it in alloys without Fe or Co, missing by 0.8 in 10 series. The heat was compared with calorimetry on 52 crystals, and on 11 additions, whose effects it missed by 3.7 kJ for each mole of atoms, against a bar of 2.5, and the energy above rivals is unchecked.", "properties": {"change of volume": {"bar": "missed, with an error in an additive's effect of 1.01 percentage points in alloys with Fe or Co, the only ones that missed, against a bar of 1 and 1.7 for predicting no change", "least_change_taken_as_resolved": "2.2 percentage points"}, "heat of reaction": {"bar": "missed, with an error in a change of 11 kJ for each mole of atoms, against a bar of 8 and 27 for predicting no change", "least_change_taken_as_resolved": "11.1 kJ/mol of atoms"}}}, "warnings": "The compound is in the lowest of the ordered structures that were tried, which isn't always the one that is known, and it may form only when hot or under pressure. Most measured compounds of Cu, Ni, Fe and Co give out more heat than is calculated, so a positive heat needn't mean that one doesn't form. The rivals are the elements and a list of binary compounds, calculated in the same way, with no solid solutions or ternary compounds. Phonons aren't tested.", "volume_change_on_forming_from_the_solid_elements_percent": -3.93, "heat_of_formation_kJ_per_mole_of_atoms": -8.11, "energy_above_its_rivals_kJ_per_mole_of_atoms": 1.74, "rivals_lowest_mixture_by_shares_of_the_atoms": {"Au": 0.103, "Au10In3": 0.667, "Au2Pb": 0.231}, "largest_move_of_an_atom_on_relaxing_angstrom": 0.59, "largest_strain_of_the_cells_shape_percent": 6.2, "passes_the_test_of_stability": true, "test_of_stability": "On relaxing, no atom moves by over 0.6 Å and the cell's shape strains by at most 12%. The crystal also lies at most 5 kJ for each mole of atoms above its rivals, or, if the compound without additives already lies above its own rivals, at most 5 kJ more than that.", "volume_cubic_angstrom_per_atom": 19.147, "density_g_per_cm3": 16.054, "structure_before_relaxing": {"cell_angstrom": [[10.8469, 0.0, 0.0], [0.0, 4.9258, 0.0], [-5.4235, 0.0, 9.3937]], "symbols": ["Au", "Au", "Au", "Au", "Au", "Au", "Au", "Au", "Au", "Au", "Au", "Au", "Au", "Au", "Au", "Au", "Au", "Au", "Au", "Au", "In", "In", "In", "Pb", "In", "Pb"], "fractional_positions": [[0.66667, 0.5, 0.33333], [0.33333, 0.0, 0.66667], [0.5893, 0.5, 0.0236], [0.4107, 0.0, 0.9764], [0.5657, 0.0, 0.5893], [0.4343, 0.5, 0.4107], [0.9764, 0.5, 0.5657], [0.0236, 0.0, 0.4343], [0.1269, 0.5, 0.1774], [0.8731, 0.0, 0.8226], [0.9495, 0.0, 0.1269], [0.0505, 0.5, 0.8731], [0.8226, 0.5, 0.9495], [0.1774, 0.0, 0.0505], [0.207, 0.5, 0.4862], [0.793, 0.0, 0.5138], [0.7208, 0.0, 0.207], [0.2792, 0.5, 0.793], [0.5138, 0.5, 0.7208], [0.4862, 0.0, 0.2792], [0.364, 0.5, 0.105], [0.636, 0.0, 0.895], [0.259, 0.0, 0.364], [0.741, 0.5, 0.636], [0.895, 0.5, 0.259], [0.105, 0.0, 0.741]]}, "structure_after_relaxing": {"cell_angstrom": [[10.9734, 0.0, -0.3467], [0.0, 4.6588, 0.0], [-5.7825, 0.0, 9.9205]], "symbols": ["Au", "Au", "Au", "Au", "Au", "Au", "Au", "Au", "Au", "Au", "Au", "Au", "Au", "Au", "Au", "Au", "Au", "Au", "Au", "Au", "In", "In", "In", "Pb", "In", "Pb"], "fractional_positions": [[0.6453, 0.5, 0.30323], [0.33422, 0.0, 0.6639], [0.57014, 0.5, 0.00759], [0.39399, 0.0, 0.95947], [0.57949, 0.0, 0.60364], [0.44797, 0.5, 0.42024], [0.98122, 0.5, 0.53839], [0.03537, 0.0, 0.42316], [0.13624, 0.5, 0.20574], [0.87244, 0.0, 0.85305], [0.95343, 0.0, 0.13906], [0.0486, 0.5, 0.92203], [0.81161, 0.5, 0.96587], [0.19654, 0.0, 0.08147], [0.21827, 0.5, 0.49239], [0.79599, 0.0, 0.46379], [0.69883, 0.0, 0.17797], [0.27599, 0.5, 0.77624], [0.5195, 0.5, 0.71755], [0.49269, 0.0, 0.2999], [0.35422, 0.5, 0.08744], [0.62988, 0.0, 0.89064], [0.2736, 0.0, 0.37527], [0.77148, 0.5, 0.63586], [0.8854, 0.5, 0.24983], [0.07761, 0.0, 0.74634]]}, "additives_sites": "One ordered arrangement, the lowest that the learned potential PET-MAD found on relaxing candidates. It also gave the starting volume.", "unused_percentage": "Where the design's additive is \"none\", nothing is added, and the percentage beside it has no effect.", "run_times": ["search of arrangements with the learned potential PET-MAD (26 atoms): 46 s on 16 vCPUs (AMD EPYC).", "r²SCAN relaxation of the cell, 2 runs (26 atoms): 761 to 2,125 s each on 16 vCPUs (AMD EPYC).", "r²SCAN bands in the DFT code (26 atoms): 167 s on 16 vCPUs (AMD EPYC)."]}